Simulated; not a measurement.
{"material": "amorphous Ta₀.₆Ga₀.₄O₂.₁ on Si", "family": "amorphous insulators on silicon, germanium and other cubic channels", "design": {"channel": "Si", "host": "Ta", "guest": "Ga", "share": 0.4, "nitrogen": 0}, "what": "one cell of amorphous Ta₀.₆Ga₀.₄O₂.₁", "formula": "Ga14Ta20O71", "method": "Quenched from the melt with the learned potential PET-MAD, which also gave the vibrations, and relaxed with its cell in r²SCAN (our DFT code). The gap with vibrations is from one snapshot, so its difference from the gap at rest is noisy. A gap is at Γ. It passes over one filled level for every 20 anions, and up to as many empty ones that are spread over fewer than ten atoms. The optical permittivity is from r²SCAN in VASP.", "check_against_measurements": {"summary": "This method failed its check, against internal photoemission from one group on 12 channels and photoemission from seven groups on silicon. Between channels, a change in the insulator's conduction edge over the channel's valence edge was 0.68 eV off (root mean square), where 0.5 was allowed and predicting no change gives 0.70. A change of insulator was 0.69 eV off for electrons, against 0.64, and 0.87 for holes, against 0.92. Without silica, both were about twice as far off as predicting no change. Against internal photoemission, the conduction edges of insulators other than silica lay 0.5 eV too low on silicon, on average, and 0.5 eV too high on germanium. Barriers for holes were 0.7 eV too high on average, and Al₂O₃'s and HfO₂'s on silicon 0.9 to 2.3 eV too high. Nine of the alloy channels weren't compared, SiGe among them. The channel's gap, which the barrier for electrons subtracts, is unchecked, as are the density, the permittivity and the bonds.", "properties": {}}, "caveats": ["By our own rule, a cell is partly crystallised if its cations' strongest Bragg peak is over half a perfect crystal's. Glassy ones have 0.15 to 0.4 of it, and some lie between.", "The hybrid's gaps of these glasses can miss those of real films by about 2 eV either way. Silica's is 9.9 eV against a measured 8.9 (Afanas'ev and Stesmans, 2000)."], "quench_ps": 13.8, "partly_crystallised": false, "density_g_cm3": 5.867, "optical_permittivity_zz": 3.289, "gap_ev": {"r2scan": 4.291, "hse06": 5.31, "dielectric_dependent_pbe0": 6.601, "dielectric_dependent_pbe0_with_vibrations": 6.364}, "cations": {"Ga": {"anions_around": 4.214, "median_bond_angstrom": 1.851}, "Ta": {"anions_around": 5.5, "median_bond_angstrom": 1.939}}, "largest_force_left_ev_angstrom": 0.038, "structure_from_learned_potential": {"lattice_angstrom": [[11.74, 0.0, 0.0], [0.0, 11.74, 0.0], [0.0, 0.0, 11.74]], "sites_fractional": [["O", 0.9495, 0.2382, 0.1444], ["Ga", 0.0919, 0.2121, 0.059], ["Ta", 0.9806, 0.0399, 0.8274], ["O", 0.8871, 0.4807, 0.9071], ["Ga", 0.9738, 0.7532, 0.9386], ["O", 0.879, 0.8218, 0.3057], ["O", 0.1445, 0.5374, 0.0908], ["Ga", 0.6289, 0.7567, 0.5461], ["O", 0.5845, 0.7314, 0.1789], ["O", 0.0908, 0.3255, 0.4209], ["Ta", 0.0588, 0.5056, 0.9444], ["O", 0.037, 0.1007, 0.9626], ["O", 0.1414, 0.2734, 0.2151], ["Ta", 0.5486, 0.4839, 0.8562], ["O", 0.0822, 0.0145, 0.7], ["O", 0.8744, 0.6217, 0.6974], ["O", 0.5788, 0.3582, 0.7503], ["O", 0.6853, 0.5986, 0.5421], ["O", 0.7001, 0.8052, 0.6922], ["Ta", 0.7895, 0.5542, 0.0368], ["O", 0.0141, 0.5072, 0.5467], ["O", 0.875, 0.2669, 0.3656], ["Ta", 0.7361, 0.7728, 0.2541], ["O", 0.2854, 0.8911, 0.2206], ["O", 0.8126, 0.2634, 0.9068], ["O", 0.6215, 0.0844, 0.6959], ["O", 0.0973, 0.7229, 0.2644], ["O", 0.9694, 0.8886, 0.865], ["O", 0.453, 0.2201, 0.1341], ["O", 0.0002, 0.2212, 0.767], ["O", 0.1998, 0.3118, 0.6321], ["Ta", 0.5023, 0.6004, 0.1897], ["Ta", 0.6554, 0.4604, 0.6041], ["Ta", 0.7362, 0.2022, 0.4335], ["O", 0.5222, 0.013, 0.2366], ["O", 0.0675, 0.3486, 0.9767], ["O", 0.6627, 0.226, 0.2727], ["O", 0.6348, 0.9329, 0.5444], ["Ta", 0.1347, 0.8542, 0.1816], ["O", 0.4719, 0.7397, 0.5585], ["Ta", 0.3053, 0.2477, 0.2223], ["O", 0.3083, 0.1182, 0.3065], ["O", 0.0486, 0.7506, 0.6028], ["O", 0.4275, 0.949, 0.6813], ["O", 0.4451, 0.5922, 0.3345], ["O", 0.0447, 0.4355, 0.7778], ["Ta", 0.9981, 0.3257, 0.2895], ["Ga", 0.5312, 0.2037, 0.7502], ["O", 0.7836, 0.634, 0.1772], ["O", 0.2686, 0.4804, 0.4426], ["Ta", 0.3541, 0.8316, 0.612], ["Ga", 0.2908, 0.5105, 0.0402], ["O", 0.7924, 0.0586, 0.3212], ["O", 0.4645, 0.3857, 0.9513], ["Ta", 0.5047, 0.049, 0.5621], ["Ta", 0.6704, 0.0569, 0.2056], ["O", 0.2927, 0.7515, 0.7344], ["Ga", 0.0416, 0.6, 0.1925], ["O", 0.0523, 0.6475, 0.8426], ["O", 0.0935, 0.8025, 0.0388], ["Ta", 0.8921, 0.3467, 0.8016], ["Ta", 0.0261, 0.6116, 0.671], ["O", 0.259, 0.2688, 0.8655], ["O", 0.3105, 0.3717, 0.0974], ["O", 0.1932, 0.5503, 0.6561], ["Ta", 0.0578, 0.914, 0.5757], ["Ga", 0.2844, 0.602, 0.7711], ["O", 0.7983, 0.3821, 0.685], ["O", 0.6675, 0.7667, 0.3922], ["Ga", 0.4197, 0.466, 0.4229], ["O", 0.8263, 0.0486, 0.7863], ["O", 0.9603, 0.6095, 0.0522], ["Ta", 0.7544, 0.981, 0.6501], ["Ga", 0.3844, 0.9804, 0.3051], ["O", 0.5055, 0.4502, 0.5488], ["Ga", 0.7578, 0.6872, 0.7752], ["Ga", 0.8137, 0.2546, 0.0629], ["Ga", 0.925, 0.9685, 0.3237], ["O", 0.415, 0.3393, 0.3195], ["O", 0.98, 0.4797, 0.2665], ["O", 0.4361, 0.1773, 0.6276], ["O", 0.7957, 0.1089, 0.5499], ["Ga", 0.1403, 0.2973, 0.7731], ["O", 0.4326, 0.5677, 0.8], ["O", 0.787, 0.4076, 0.0941], ["Ta", 0.3718, 0.2489, 0.9752], ["O", 0.5879, 0.1365, 0.4527], ["O", 0.2143, 0.8802, 0.5403], ["O", 0.6624, 0.5573, 0.7547], ["O", 0.6378, 0.556, 0.9762], ["Ga", 0.546, 0.3147, 0.2245], ["O", 0.0382, 0.9747, 0.2126], ["O", 0.4117, 0.9586, 0.4585], ["O", 0.892, 0.9088, 0.611], ["O", 0.712, 0.1367, 0.076], ["O", 0.7226, 0.9096, 0.1656], ["O", 0.2263, 0.5213, 0.8957], ["O", 0.0208, 0.9896, 0.4438], ["Ta", 0.1554, 0.425, 0.5334], ["O", 0.5769, 0.4599, 0.1845], ["O", 0.8163, 0.7003, 0.923], ["O", 0.2533, 0.166, 0.0712], ["O", 0.4746, 0.1658, 0.8896], ["O", 0.3893, 0.6181, 0.0798], ["O", 0.7017, 0.3455, 0.4935]]}, "structure_after_r2scan": {"lattice_angstrom": [[11.914, -0.155, -0.338], [-0.155, 11.506, -0.196], [-0.338, -0.196, 11.847]], "sites_fractional": [["O", 0.9489, 0.2292, 0.1409], ["Ga", 0.0867, 0.2099, 0.0551], ["Ta", 0.9765, 0.0312, 0.8156], ["O", 0.8865, 0.4782, 0.9053], ["Ga", 0.97, 0.7531, 0.9383], ["O", 0.8866, 0.828, 0.3232], ["O", 0.1534, 0.5485, 0.0887], ["Ga", 0.6277, 0.7594, 0.5437], ["O", 0.5957, 0.7223, 0.1863], ["O", 0.0934, 0.3207, 0.4186], ["Ta", 0.0593, 0.5069, 0.9436], ["O", 0.0299, 0.0952, 0.9543], ["O", 0.1424, 0.2744, 0.2133], ["Ta", 0.5444, 0.4846, 0.857], ["O", 0.1052, 0.0163, 0.716], ["O", 0.8697, 0.6163, 0.6971], ["O", 0.5729, 0.3576, 0.7523], ["O", 0.676, 0.5996, 0.5488], ["O", 0.7135, 0.8111, 0.6885], ["Ta", 0.7959, 0.5509, 0.0361], ["O", 0.0117, 0.5043, 0.5452], ["O", 0.8727, 0.2783, 0.3608], ["Ta", 0.7475, 0.7677, 0.2636], ["O", 0.2846, 0.8895, 0.2115], ["O", 0.8094, 0.257, 0.9048], ["O", 0.6243, 0.092, 0.6927], ["O", 0.0989, 0.7311, 0.2678], ["O", 0.9675, 0.8787, 0.8523], ["O", 0.4461, 0.2141, 0.126], ["O", 0.9882, 0.213, 0.7588], ["O", 0.1911, 0.3124, 0.6329], ["Ta", 0.5067, 0.5935, 0.1934], ["Ta", 0.6489, 0.4594, 0.6071], ["Ta", 0.7399, 0.2083, 0.4327], ["O", 0.5265, 0.0039, 0.2295], ["O", 0.0617, 0.3486, 0.9783], ["O", 0.6592, 0.2217, 0.2725], ["O", 0.6348, 0.9329, 0.5436], ["Ta", 0.1302, 0.8639, 0.1879], ["O", 0.472, 0.7373, 0.5554], ["Ta", 0.3011, 0.2447, 0.2132], ["O", 0.3152, 0.1161, 0.2965], ["O", 0.038, 0.7568, 0.6121], ["O", 0.4367, 0.9525, 0.6726], ["O", 0.4436, 0.5897, 0.3315], ["O", 0.0371, 0.4308, 0.7779], ["Ta", 0.9983, 0.3225, 0.2865], ["Ga", 0.5249, 0.2001, 0.749], ["O", 0.7987, 0.6349, 0.1772], ["O", 0.2692, 0.4839, 0.4533], ["Ta", 0.3583, 0.8286, 0.6102], ["Ga", 0.2928, 0.5129, 0.0379], ["O", 0.7955, 0.0626, 0.3256], ["O", 0.457, 0.3858, 0.9445], ["Ta", 0.5087, 0.0506, 0.5501], ["Ta", 0.6729, 0.0518, 0.2048], ["O", 0.3047, 0.7569, 0.7355], ["Ga", 0.0523, 0.6002, 0.1916], ["O", 0.0498, 0.6483, 0.8447], ["O", 0.0795, 0.8129, 0.0454], ["Ta", 0.8851, 0.3392, 0.8021], ["Ta", 0.0185, 0.6117, 0.6724], ["O", 0.2459, 0.2663, 0.8632], ["O", 0.3117, 0.3723, 0.0923], ["O", 0.185, 0.5566, 0.6625], ["Ta", 0.0676, 0.9212, 0.5866], ["Ga", 0.284, 0.6079, 0.7776], ["O", 0.7856, 0.3763, 0.6901], ["O", 0.6804, 0.7595, 0.3976], ["Ga", 0.4144, 0.4672, 0.4213], ["O", 0.8159, 0.0455, 0.802], ["O", 0.966, 0.6055, 0.0527], ["Ta", 0.7557, 0.9912, 0.6554], ["Ga", 0.3916, 0.9788, 0.2946], ["O", 0.5014, 0.4414, 0.5469], ["Ga", 0.7589, 0.6878, 0.7731], ["Ga", 0.8123, 0.2464, 0.0582], ["Ga", 0.9308, 0.9799, 0.3353], ["O", 0.414, 0.3402, 0.3129], ["O", 0.9937, 0.4787, 0.2628], ["O", 0.4391, 0.1779, 0.6151], ["O", 0.7937, 0.1207, 0.5551], ["Ga", 0.1284, 0.2913, 0.7661], ["O", 0.4295, 0.5694, 0.8014], ["O", 0.7927, 0.4033, 0.0917], ["Ta", 0.3648, 0.2463, 0.9689], ["O", 0.5926, 0.1359, 0.4479], ["O", 0.2145, 0.8784, 0.5449], ["O", 0.6553, 0.5608, 0.7581], ["O", 0.6427, 0.5512, 0.9795], ["Ga", 0.5416, 0.3076, 0.2237], ["O", 0.0409, 0.9862, 0.2303], ["O", 0.4125, 0.9542, 0.4473], ["O", 0.9073, 0.9439, 0.6375], ["O", 0.7097, 0.128, 0.076], ["O", 0.7295, 0.9026, 0.1738], ["O", 0.2236, 0.5257, 0.8953], ["O", 0.0236, 0.0038, 0.4618], ["Ta", 0.1542, 0.4279, 0.5358], ["O", 0.5802, 0.453, 0.1852], ["O", 0.8172, 0.6985, 0.9239], ["O", 0.2449, 0.1634, 0.063], ["O", 0.46, 0.1636, 0.8791], ["O", 0.4008, 0.6179, 0.0758], ["O", 0.702, 0.3536, 0.49]]}, "run_times": ["r²SCAN and HSE06 on the channel's crystal in our DFT code (8 atoms): 26 s on 16 vCPUs (Intel Xeon).", "melt, quench and vibrations of the glass with PET-MAD, 6 runs (105 atoms): 2,636 to 2,889 s each on 4 vCPUs (AMD EPYC).", "r²SCAN relaxation of the glass in our DFT code, 6 runs (105 atoms): 192 to 932 s each on 16 vCPUs (AMD EPYC, Intel Xeon).", "levels of the glass in our DFT code, once with HSE06 and twice with dielectric-dependent PBE0, 6 runs (105 atoms): 303 to 545 s each on 16 vCPUs (AMD EPYC, Intel Xeon).", "melt and quench of the insulator on the channel with PET-MAD, 10 runs (222 atoms): 634 to 1,440 s each on 16 vCPUs (AMD EPYC, Intel Xeon).", "r²SCAN relaxation of the stack in our DFT code, 10 runs (222 atoms): 136 to 588 s each on 16 vCPUs (AMD EPYC, Intel Xeon)."]}